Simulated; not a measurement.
{"formula": "CeNiAs", "space_group": "P-6m2", "property": "magnetic moments under pressure", "method": {"name": "r²SCAN, from cells of slightly less and more volume with the shape and atoms relaxed, at 0 K", "program": "dft", "known_error": "In our tests of r²SCAN on three strongly magnetic metals, the net moment's fall with pressure was within 12% of the measured one in two of them, but three times too small in YFe₂, and in 29 crystals whose d ln m/d ln V was 1 or more, another meta-GGA found no magnetic order in half, and typically differed by a factor of two in the rest."}, "notes": ["The remaining notes are on the crystal's structure and ground state.", "A real form can lie above another if it is made at high pressure or temperature. DFT can also misrank two forms, as r²SCAN puts rutile above anatase, and hcp Co above bcc.", "r²SCAN leaves the 4f electron of trivalent Ce at the Fermi level, which can make an insulator a metal. A partly filled 4f shell has several states in r²SCAN, and a calculation can end in one that is up to 0.1 eV per atom above the lowest.", "r²SCAN can give a metal moments that are too large, or that the real one lacks, and can choose the wrong order."], "caution": "Some of these results are doubtful; see the notes after them.", "structure": {"cell": {"a": 4.095, "c": 4.021}, "sites": [["Ce", "1a", 0, 0, 0], ["Ni", "1d", "1/3", "2/3", 0.5], ["As", "1f", "2/3", "1/3", 0.5]], "relaxed_in": "r²SCAN", "starting_structure": "a calculated one from the Materials Project"}, "values": {"log_moment_slope_with_log_volume": 0.91, "hydrostatic_bulk_modulus_GPa": 99.4}, "ground_state": {"method": "r²SCAN", "program": "dft", "energy_above_hull_meV_per_atom": 40, "magnetic_order": "ferromagnetic"}, "notes_on_the_results": {"notes": ["With 2% less and more volume (steps of 0.02 in ln V), and the shape and atoms relaxed, in the same magnetic order, the pressure changes by +2.07 and −1.90 GPa, which is a bulk modulus of 99.4 GPa. Each 1% of volume changes a by 0.27% and c by 0.47%.", "The integral of the spin density's size, which is 0.47 μB per atom, changes by −1.83% when squeezed and by +1.79% when stretched, so d ln m/d ln V is 0.91. The net moment changes by −0.008 and +0.009 μB per formula unit.", "Its elastic constants didn't settle whether the structure is mechanically stable, and these results are for it with its symmetry kept.", "The remaining notes are on the crystal's structure and ground state.", "Another structure of this formula, one built by analogy with a form of CePdAs, in space group P6_3/mmc, lies 14 meV per atom below the crystal."]}, "run_times": {"this_property": ["r²SCAN relaxation in a fixed cell, 5 runs (3 atoms, 4,352 k-points, spin-polarised, 1 step): 48 to 82 s each on 16 vCPUs (AMD EPYC), summing to 5.0 min."]}}